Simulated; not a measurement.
{"material": "amorphous C₇₀H₁₇Si₁₃ at 2.682 g/cm³", "family": "covalent amorphous films", "design": {"base": "C", "second": "Si", "second_percent": 13, "third": "H", "third_percent": 17, "fourth": null, "fourth_percent": 0, "packing": 96}, "nominal_atomic_percent": {"C": 70.0, "H": 17.0, "Si": 13.0}, "method": "Learned potentials (NEPs) cooled 6 melts of about 115 atoms (starting temperature 4000 K) at 8.8 to 560 K/ps, at the design's density. Of several coolings of each, the amorphous one of lowest energy was annealed by the learned potential PET-MAD. The amorphous ones were 4 from NEP89. r²SCAN+rVV10 then relaxed each glass's atoms at 0 K. Springs hindered gas molecules from forming while it was hot, and where there is Si they also hinder any O from bonding to C or H. The density is an input. So fast a quench leaves far more dangling bonds than a real film has, and the composition may really crystallise or unmix. VASP then calculated the cells in r²SCAN+rVV10 at one k-point, without spin. A cell counts as relaxed if no force is over 0.15 eV/Å. A learned potential proposes how the ions follow a strain or a field, and directions in which it slides are pinned. That can leave one cell's modulus a fifth too high. The moduli are Voigt's averages, an upper bound. Neighbours are counted within 0.4 Å of the sum of their covalent radii but not across four-membered rings, and their means are over the atoms other than hydrogen. The mean bond length averages each kind of bond's median, and leaves out bonds to hydrogen. The formation energy is from the elements' crystals and molecules, whose runs had their own cutoff and k-meshes, with no correction. The electrons' responses are plain r²SCAN's. The spectrum is of independent electrons on a finer mesh, with the empty bands raised by HSE06's shift. The index is at 633 nm, from ε∞ in a finite field, with that spectrum's dispersion. A defect's absorption can pull a cell's index below √ε∞.", "check_against_measurements": {"summary": "Against measurements on deposited films, at their measured densities, this method's mean error, and its root-mean-square error in a change, were: Young's modulus 15% high and 31% (9 cases, and 4 with no value); index 31% high and 76% (10 cases, and 7 with no value); dielectric constant κ 4% low and 23% (13 cases, and 1 with no value). Over amorphous materials of all sorts, they were 1% high and 2% for 50 bond lengths, and 1% high and 13% for 53 coordination numbers. The index did no better than predicting no change. No formation energy or thermal conductivity was compared.", "properties": {"Young's modulus": {"bar": "missed, with an error in a change of 31%, against a bar of 22% and 143% for predicting no change", "least_change_taken_as_resolved": "37%"}, "dielectric constant κ": {"bar": "missed, with an error in a change of 23%, against a bar of 15% and 40% for predicting no change", "least_change_taken_as_resolved": "27%"}, "mean bond length": {"bar": "missed, with an error in a change of 2.7% among films, against a bar of 2% and 22% for predicting no change", "least_change_taken_as_resolved": "4%"}, "mean coordination number": {"bar": "missed, with an error in a change of 13% (15% among films), against a bar of 10% and 69% for predicting no change", "least_change_taken_as_resolved": "17%"}}, "failed": {"refractive index": "an error in a change of 76%, against a bar of 3.5% and 18% for predicting no change"}}, "density_g_per_cm3": {"mean": 2.682, "standard_error": 0.0, "cells": 4}, "youngs_modulus_gpa": {"mean": 306.034, "standard_error": 13.804, "cells": 4}, "mean_coordination": {"mean": 3.61, "standard_error": 0.026, "cells": 4}, "mean_bond_length_angstrom": {"mean": 1.637, "standard_error": 0.003, "cells": 4}, "formation_energy_ev_per_atom": {"mean": 0.423, "standard_error": 0.02, "cells": 4}, "pressure_gpa": {"mean": 10.819, "standard_error": 0.728, "cells": 4}, "reuss_lower_bound_on_youngs_modulus_gpa": 274.31, "neighbours": {"C": {"C": {"number": 2.739, "median_distance_angstrom": 1.482}, "H": {"number": 0.217, "median_distance_angstrom": 1.09}, "Si": {"number": 0.547, "median_distance_angstrom": 1.894}}, "H": {"C": {"number": 0.897, "median_distance_angstrom": 1.09}, "Si": {"number": 0.115, "median_distance_angstrom": 1.469}}, "Si": {"C": {"number": 2.933, "median_distance_angstrom": 1.894}, "H": {"number": 0.15, "median_distance_angstrom": 1.469}, "Si": {"number": 1.1, "median_distance_angstrom": 2.348}}}, "notes_on_the_results": {"remarks": ["2 of the 6 melts ended with crystallites or stacked layers, and are left out.", "Cell 1 gave no response to a field. Its gap in r²SCAN is under 0.25 eV, which is too narrow for a finite field.", "Cell 2 gave no response to a field. Its ε∞ was very uneven or far too large, as a level in the gap can make it, and is left out.", "Cell 3 gave no response to a field. Its ε∞ was very uneven or far too large, as a level in the gap can make it, and is left out.", "Cell 4 gave no response to a field. Its Born charges missed their sum rule by over 0.1 e an atom, as a stalled run's can, and it is left out.", "HSE06's highest filled and lowest empty levels at Γ, which may be a defect's, lie 0.42, 0.27, 0.97, 0.36 eV apart in the cells. It puts the six levels on each side of the gap 0.53 eV further apart, on average, than r²SCAN does."]}, "run_times": ["melt and quenches on learned NEPs in LAMMPS, and an anneal on PET-MAD-S 1.6, 6 runs (111 to 117 atoms): 7,391 to 11,883 s each on 4 vCPUs (AMD EPYC).", "r²SCAN+rVV10 relaxation in VASP, 4 runs (111 to 117 atoms): 304 to 601 s each on 16 vCPUs (AMD EPYC, Intel Xeon).", "r²SCAN response to a field in VASP, with no result: 38 s on 16 vCPUs (AMD EPYC).", "r²SCAN+rVV10 elastic constants in VASP, 4 runs (111 to 117 atoms): 613 to 1,015 s each on 16 vCPUs (AMD EPYC, Intel Xeon).", "HSE06 levels in VASP, 4 runs (111 to 117 atoms): 51 to 160 s each on 16 vCPUs (AMD EPYC, Intel Xeon).", "r²SCAN optical spectrum in VASP, 4 runs (111 to 117 atoms): 209 to 330 s each on 16 vCPUs (AMD EPYC, Intel Xeon).", "r²SCAN response to a field in VASP, 3 runs (111 to 117 atoms): 694 to 2,017 s each on 16 vCPUs (AMD EPYC, Intel Xeon).", "r²SCAN+rVV10 force constants in VASP, 2 runs (116 to 117 atoms): 696 to 829 s each on 16 vCPUs (AMD EPYC).", "a step, with no result: 6,719 s on 16 vCPUs (AMD EPYC)."]}